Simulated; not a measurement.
{"formula": "La2PtSi3", "space_group": "P6/mmm", "property": "optical response and colour of a metal", "method": {"name": "r²SCAN", "program": "dft", "known_error": "In our tests on 21 metals, its reflectance near 633 nm missed the measured one by 4 percentage points in the median, but by 19 to 28 in copper, TiN and AuAl₂, and in an earlier test by 38 in VN."}, "notes": ["The spectrum is that of independent particles, without local fields or spin–orbit coupling. The free electrons' damping isn't calculated, but taken as 0.1 eV. The transitions between bands are smeared by 0.1 eV, and their lifetimes, which would smooth peaks and dips, are left out.", "A reflectance is a flat surface's at normal incidence, and the colour is that of its mirror reflection in daylight. They and ε are means over polarisations. The film is free-standing and has that mean ε, and the sunlight is AM1.5G. The sphere is far smaller than the wavelength, and a value for a range is a mean over photon energy.", "r²SCAN misplaces the f levels of La, so the transitions from or to them are unreliable.", "The lowest plasmon is taken as the first energy at which ε₁ rises through zero with an ε₂ under 2, or under 5 if that zero is sharp. The strongest peak of energy loss can lie far higher. Over 8 eV ε₁ often grazes zero, so the plasmon can be many eV wide, and another zero could have counted. Its energy hasn't been tested against measurement."], "structure": {"cell": {"a": 8.281, "c": 4.447}, "sites": [["La", "1a", 0, 0, 0], ["La", "3f", 0.5, 0, 0], ["Pt", "2d", "1/3", "2/3", 0.5], ["Si", "6m", 0.166, 0.332, 0.5]], "relaxed_in": "r²SCAN", "starting_structure": "a calculated one, made by putting other elements into a structure from the Materials Project or the Crystallography Open Database and relaxing it with the learned potential PET-OMat"}, "values": {"unscreened_plasma_energy_of_free_electrons_eV": 2.92, "least_unscreened_plasma_energy_over_polarisations_eV": 2.86, "polarisation_of_plasmon_and_onset": "none, as they are those of the mean ε", "lowest_plasmon_eV": 14.03, "interband_onset_eV": null, "reflectance_percent": {"450 nm": 46, "550 nm": 47, "633 nm": 51, "650 nm": 51}, "permittivity_at_633_nm": {"ε1": 2.2, "ε2": 23}, "interband_ε2": {"0.5 eV": 15, "0.75 eV": 15, "1 eV": 21, "1.25 eV": 17, "1.5 eV": 19, "2 eV": 21, "3 eV": 13, "5 eV": 9.4}, "colour_CIELAB": {"L*": 75, "a*": 0, "b*": 2, "C*": 2}, "sunlight_absorbed_by_an_opaque_piece_percent": 51, "daylight_through_a_10_nm_film_percent": 25, "width_of_hyperbolic_range_eV": 0.0, "absorption_of_a_small_sphere_in_water_um2_per_um3": {"400 to 700 nm": 13, "700 to 1350 nm": 5.3}, "mean_interband_ε2_from_800_to_2500_nm": 17}, "ground_state": {"method": "r²SCAN", "program": "dft", "energy_above_hull_meV_per_atom": 0, "magnetic_order": "none"}, "notes_on_the_results": {"notes": ["The free electrons' plasma energy is 2.92 eV (2.9 across c and 3.1 along c). The mean ε₁ first rises through zero at 0.61 eV, but with an ε₂ of 16 that is too damped to count as a plasmon. The lowest zero that is sharp, or has little loss, is the plasmon at 14.03 eV.", "Up to 8 eV, the mean ε₂ of the transitions between bands has local peaks of 22 at 1.0 eV, 26 at 1.8 eV and 9.8 at 4.9 eV. It is already over 1 at 0.3 eV, the lowest energy that is looked at, so no onset is given. A clear window, in which it stays under 1 just above the plasmon, is looked for only where the plasmon lies under 5 eV.", "At 633 nm, by axis, ε is 0.40 + 30i across c and 5.9 + 8.8i along c. Depending on the polarisation, it reflects 60% across c and 34% along c, a contrast of 26 points.", "Between 0.5 and 5 eV, a small sphere of it in water absorbs with its most prominent peak at 4.40 eV, where its cross-section for each volume is 51 μm² per μm³ and ε is 0.03 + 7.5i. The sphere's plasmon needs ε₁ near −3.5 and a small ε₂.", "From 3.23 eV to 4.28 eV, ε₁ is negative for one polarisation and positive for another, and that is the widest of several such stretches. But to count as hyperbolic it has to be larger in size than ε₂ in both, and no such range is 0.05 eV wide. Within that stretch it comes nearest at 3.79 eV, where ε is −3.3 + 11i across c and 3.8 + 12i along c."]}, "run_times": {"this_property": ["r²SCAN single point with independent-particle optics (12 atoms, 270 k-points, 186 bands, k·p interpolation between the k-points): 1.9 min on 4 vCPUs (AMD EPYC)."]}}